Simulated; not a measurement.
{"formula": "BaLaAgTe3", "space_group": "Cmcm", "property": "lattice thermal conductivity", "of": {"temperature_K": 300}, "method": {"name": "the phonons' Boltzmann equation with three-phonon, four-phonon and isotope scattering, and wave-like tunnelling between branches, on forces from r²SCAN+rVV10", "program": "The DFT code, phono3py 4.13 and FourPhonon 1.3, with our own scripts for the force constants", "known_error": "In our test of r²SCAN near 300 K on 44 crystals that are bonded in three dimensions, it lay typically 13% above single crystals' measured values and 50% above polycrystals', and one in ten was off by a factor of 2."}, "notes": ["The crystal is taken as perfectly ordered, and any mixing of its elements on one kind of site, as in a solid solution, would usually lower the conductivity, and greatly if their masses differ widely.", "The conductivity is a mean over directions, for the perfect lattice as it is at 0 K, whether or not that survives to this temperature.", "The force constants were fitted to the forces in 118 randomly displaced supercells, with Born charges found by perturbation theory with r²SCAN.", "The strongest bonds set the cubic forces' share, which says little of a loosely held atom.", "The carriers' medians are weighted by the heat that each mode carries, and that of the free path needn't be the product of the other two. These medians follow whichever modes still carry the heat, so more scattering can raise them.", "The carriers' speed along a direction is only its part that way, and the figures that name no direction are of the mean.", "Branches are counted from the lowest at each wavevector.", "The phonons' mesh has 750 wavevectors, and a listed mode's share of the heat is that of all its equivalent wavevectors together. The modes nearest Γ also stand for the longer waves that the mesh misses, so their shares, and those of the lowest frequencies, depend on the mesh.", "Tunnelling between branches is in the conductivity, and is left out of the shares of the heat and of the medians.", "An element's sites are numbered in the order in which the structure lists them.", "Wavevectors q are in the reciprocal axes of the conventional cell. After ≡ comes the shortest equivalent one.", "The values leave out spin–orbit coupling.", "The remaining notes are on the crystal's structure and ground state.", "r²SCAN+rVV10 puts Cu's and Ag's filled d levels too high, so such a compound's gap is typically 0.6 to 1.1 eV too narrow, and can close.", "With spin–orbit coupling a gap in r²SCAN+rVV10 is usually too narrow, so it needn't be nearer the real one than the gap without."], "caution": "Some of these results are doubtful; see the notes after them.", "values": {"conductivity_W_per_m_K": 1.1, "conductivity_by_axis_W_per_m_K": {"a": 1.8, "b": 0.66, "c": 0.95}, "isotopically_pure_conductivity_W_per_m_K": 1.1, "conductivity_in_100_nm_grains_W_per_m_K": 0.89, "conductivity_by_axis_within_one_100_nm_grain_W_per_m_K": {"a": 1.4, "b": 0.47, "c": 0.78}, "frequency_below_which_heat_is_carried_in_100_nm_grains_cm-1": {"50%": 37, "90%": 96}, "percent_of_heat_by_the_lowest_three_branches_in_100_nm_grains": 51, "lattice_thermal_diffusivity_mm2_per_s": 0.96, "isochoric_heat_capacity_MJ_per_m3_K": 1.19, "heat_carriers": {"median_free_path_nm": 14, "median_speed_km_per_s": 1.6, "median_lifetime_ps": 8.7, "percent_of_heat_capacity_that_carries_half_the_heat": 1.7}, "heat_carriers_along_the_best_direction": {"median_speed_km_per_s": 1.4, "median_lifetime_ps": 8.8, "percent_of_heat_capacity_that_carries_half_the_heat": 0.96}, "heat_carriers_along_the_worst_direction": {"median_speed_km_per_s": 1.4, "median_lifetime_ps": 16, "percent_of_heat_capacity_that_carries_half_the_heat": 0.2}, "frequency_below_which_heat_is_carried_cm-1": {"50%": 32, "90%": 90}, "percent_of_heat_by_frequency_cm-1": {"0 to 20": 30, "20 to 40": 34, "40 to 60": 12, "60 to 80": 9, "80 to 100": 8, "100 to 120": 3, "over 120": 4}, "percent_of_heat_by_branch": {"1": 17, "2": 24, "3": 19, "4": 6, "5": 4, "6": 2, "7 to 36": 28}, "modes_that_carry_the_most_heat": [{"branch": 2, "at": "q = (1/15, 1/5, 0)", "equivalent_wavevectors": 4, "frequency_cm-1": 10, "speed_km_per_s": 1.6, "lifetime_ps": 220, "percent_of_heat": 5.0}, {"branch": 3, "at": "q = (1/15, 0, 0)", "equivalent_wavevectors": 2, "frequency_cm-1": 16, "speed_km_per_s": 3.3, "lifetime_ps": 68, "percent_of_heat": 4.0}, {"branch": 3, "at": "q = (0, 1/5, 0)", "equivalent_wavevectors": 2, "frequency_cm-1": 13, "speed_km_per_s": 2.8, "lifetime_ps": 79, "percent_of_heat": 2.9}, {"branch": 3, "at": "q = (1/15, 1/5, 0)", "equivalent_wavevectors": 4, "frequency_cm-1": 23, "speed_km_per_s": 3.3, "lifetime_ps": 22, "percent_of_heat": 2.1}, {"branch": 2, "at": "q = (1/15, 2/5, 0)", "equivalent_wavevectors": 4, "frequency_cm-1": 17, "speed_km_per_s": 1.9, "lifetime_ps": 50, "percent_of_heat": 1.3}, {"branch": 2, "at": "q = (2/15, 1/5, 0)", "equivalent_wavevectors": 4, "frequency_cm-1": 19, "speed_km_per_s": 2.1, "lifetime_ps": 38, "percent_of_heat": 1.3}, {"branch": 1, "at": "q = (1/15, 1/5, 1/5)", "equivalent_wavevectors": 8, "frequency_cm-1": 12, "speed_km_per_s": 1.4, "lifetime_ps": 34, "percent_of_heat": 1.1}, {"branch": 3, "at": "q = (1/15, 1/5, 1/5)", "equivalent_wavevectors": 8, "frequency_cm-1": 26, "speed_km_per_s": 2.6, "lifetime_ps": 8.7, "percent_of_heat": 1.0}], "heat_capacity_weighted_anharmonic_linewidth_percent_of_frequency": 2.5, "cubic_forces_at_classical_thermal_displacements_percent_of_harmonic": 23, "four_phonon_percent_of_heat_carrying_phonons_scattering": 13, "tunnelling_percent_of_conductivity": 10}, "structure": {"cell": {"a": 4.611, "b": 15.068, "c": 11.797}, "sites": [["Ag", "4c", 0, 0.4708, 0.25], ["Ba", "4c", 0, 0.7529, 0.25], ["La", "4a", 0, 0, 0], ["Te", "4c", 0, 0.0816, 0.25], ["Te", "8f", 0, 0.357, 0.0612]], "relaxed_in": "r²SCAN+rVV10", "starting_structure": "a calculated one from the Alexandria database"}, "ground_state": {"method": "r²SCAN+rVV10", "program": "dft", "energy_above_hull_meV_per_atom": 0, "magnetic_order": "none"}, "notes_on_the_results": {"notes": ["The conductivity would be 82% higher without four-phonon scattering, and 11% lower in the relaxation-time approximation. The rise without four-phonon scattering is more than those collisions' share suggests, partly since it rests on modes with little other scattering, which are sampled coarsely.", "Our own correction for the longest sound waves, which phono3py's mesh samples poorly, gives 8% of the conductivity.", "The grains' walls are taken to scatter every phonon. The conductivity in grains includes 0.11 W/(m K) of tunnelling, which was calculated again with the walls' scattering added to the modes' widths. The values by axis within one grain include tunnelling.", "Tunnelling isn't calculated again for the mean values without four-phonon scattering and with one isotope of each element, but is held at 0.11 W/(m K).", "By the fitted force constants, the lowest optical mode at Γ is 30 cm⁻¹, with 44% of its kinetic energy on Te (32% on Te2 and 12% on Te1), 27% on La and 27% on Ba; and the lowest mode of the waves that double the cell, at the zone-boundary point q = (1, 0, 0) ≡ (0, 1, 0), is 2 cm⁻¹, moving the atoms mostly along c, with 45% of its kinetic energy on Te (36% on Te2), 29% on Ba and 20% on La. Under 40 cm⁻¹ the fit can be off by tens of cm⁻¹, and can hide a weak instability. A mode can be low because its atoms are heavy, so these shares needn't show which atom is held most loosely.", "The fitted force constants give no imaginary phonon.", "Its harmonic spectrum, by frozen waves, leaves it unsettled whether any mode is imaginary. The lowest came out at 4i cm⁻¹ at the zone-boundary point q = (1, 0, 0) ≡ (0, 1, 0)."]}, "run_times": {"this_property": ["Drawing of randomly displaced supercells: 2 s on 4 vCPUs (Intel Xeon).", "r²SCAN+rVV10 single point, 122 runs: from 12 s (36 atoms, 8 k-points) to 53 s (60 atoms, 12 k-points) on 16 vCPUs, summing to 48 min.", "r²SCAN DFPT permittivity and Born charges with their ground state (12 atoms, 48 k-points, further k-points of its own for the field's response): 70 s on 16 vCPUs (AMD EPYC).", "phono3py and FourPhonon, phonon Boltzmann transport with three-phonon scattering and randomly sampled four-phonon processes, after a fit of force constants to given forces (12 atoms, 750 three-phonon q-points): 3.8 min on 16 vCPUs (Intel Xeon).", "Together these used 14 vCPU-hours."]}}